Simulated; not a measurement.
{"series": "one dangling bond's passivants (at H109, a dangling bond on Si, backed by three Si (a model of the Pb1 centre)) in a stack of SiO₂ on Si(001) (model 3), by the passivant", "what_changes": "the passivant", "about": "These values are gathered from the members' own records, and the series may have further members that aren't given here. A pair of members is compared in the methods that have both. The methods disagree on it if two put it in opposite orders, each by more than any stated margin, and it's otherwise too close to tell if one is within that margin. Signs are counted likewise. A percentage is null where the mean size is within the margin. Agreement between methods doesn't show that they're right.", "quantities": [{"quantity": "the binding energy against the free atoms or radicals, in eV, with the Fermi level at mid-gap in Si", "methods_and_checks": ["Plane-wave PAW DFT, with waves that fade out about a cutoff of 510 eV and end at 561, the one k-point (¼, ¼, ¼) and 0.01 eV of Gaussian smearing. The meta-GGA r²SCAN and the screened hybrid HSE06 each relaxed all the atoms, at a fixed lattice. The learned potential PET-MAD proposed the forms. Each defect is in its lowest held charge, and a group such as OH is whole unless a note says otherwise. A layer's band edges are calculated apart, in the same functional on a k-mesh, and lined up by the potential at its inner atoms. They are the bulk material's, and lack a thin layer's confinement, though a monolayer's are those of the lone sheet. A crystal's have r²SCAN's shift from spin–orbit coupling, which nothing else has, and a glass's lie in the tails of its bands. Against 10 measured activation energies of H₂'s reaction with dangling bonds and of the H's loss, with zero-point terms, HSE06 was 0.35 eV off on average (16% of their size). That missed our marks, but beat predicting no change between like cases. The others' mean misses were: HISS 0.36 eV (17%), r²SCAN 0.39 eV (18%). At the Si and Ge of a channel, its barriers counted from H₂ in the gas were on average 0.33 eV too low (21%), and its energies to free an H atom 0.48 eV too high (18%). Some of the measured barriers count from H₂ dissolved in the oxide, which could move that first error by 0.1 eV (6%) either way. Those are all in Si, SiGe, SiC or SiO₂, and no other material's, passivant's or step's energy was checked. r²SCAN's anharmonic X–H stretches were on average 2.6% from 12 measured ones, some of them on free surfaces. That failed our check, as it did no better between like cases than predicting no change. Against 10 measured levels of dangling bonds at Si and SiC under SiO₂, HSE06 was 0.58 eV off on average (28% of the gap). That failed our check, as it did no better between like cases than predicting no change. On Si its +1/0 levels were on average 0.31 eV too low (28%), and its 0/−1 levels 0.13 eV too high (12%). On SiC those of a C adatom over a second-layer C, which may not be the measured centre, were 2.01 eV too high (62%). Against 46 measured levels of main-group defects in bulk crystals, placed in the middle of such stacks' channels, HSE06 gave a value for 43, and was 0.13 eV off on average (7% of the gap). That missed our marks, but beat predicting no change between like cases. Against 24 measured levels of transition metals placed likewise, HSE06 was 0.18 eV off on average (13% of the gap). That passed our check. Against 9 measured levels in insulators, which are less surely assigned, HSE06 gave a value for 7, and was 0.54 eV off on average (8% of the insulator's calculated gap), mostly too low. That missed our marks, but beat predicting no change between like cases. Against 36 measured valence offsets at insulators, HSE06 was 0.73 eV off on average (36% of their size), mostly too low. That missed our marks, but beat predicting no change between like cases. HSE06's isotropic hyperfine couplings were a median of 22% from 9 measured ones. That missed our marks, but beat predicting no change between like cases. For SiO₂ on Si(001) (model 3), the HSE06 barrier for holes from Si into amorphous SiO₂, as a mean over its interfaces, is 0.69 eV (15%) under the median of 4 laboratories' measurements. For SiO₂ on Si(001) (model 3), the HSE06 barrier for electrons from the valence edge of Si into amorphous SiO₂, as a mean over its interfaces, is 0.55 eV (13%) under the median of 2 laboratories' measurements. On SiO₂ on Si(001) (model 3): The disorder of so small a cell leaves a built-in field of about 0.5 V/nm in the film, in HSE06, which shifts its levels with depth."], "members": [{"member": "F", "note": "The stack was built round an H atom at this site, so a larger passivant may have less room than one that was there as the insulator grew.", "HSE06": 5.34, "HISS": 5.45, "r²SCAN": 5.5}, {"member": "H", "HSE06": 3.31, "HISS": 3.38, "r²SCAN": 3.32}], "agreement": {"margin": 0.05, "all methods": {"on_each_member's_sign": {"agree": 2, "disagree": 0}, "on_each_pair's_order": {"agree": 1, "disagree": 0}}, "HISS against HSE06": {"on_each_member's_sign": {"agree": 2, "disagree": 0}, "on_each_pair's_order": {"agree": 1, "disagree": 0}, "mean_difference": 0.09, "mean_absolute_difference_as_percent_of_the_mean_size": 2.1, "mean_absolute_difference_in_changes_between_members_as_percent_of_their_mean_size": 2.0}, "r²SCAN against HSE06": {"on_each_member's_sign": {"agree": 2, "disagree": 0}, "on_each_pair's_order": {"agree": 1, "disagree": 0}, "mean_difference": 0.085, "mean_absolute_difference_as_percent_of_the_mean_size": 2.0, "mean_absolute_difference_in_changes_between_members_as_percent_of_their_mean_size": 7.4}}}, {"quantity": "the energy that passivation takes up, in eV, with atoms exchanged with their elements and the Fermi level at mid-gap in Si", "methods_and_checks": ["Plane-wave PAW DFT, with waves that fade out about a cutoff of 510 eV and end at 561, the one k-point (¼, ¼, ¼) and 0.01 eV of Gaussian smearing. The meta-GGA r²SCAN and the screened hybrid HSE06 each relaxed all the atoms, at a fixed lattice. The learned potential PET-MAD proposed the forms. Each defect is in its lowest held charge, and a group such as OH is whole unless a note says otherwise. A layer's band edges are calculated apart, in the same functional on a k-mesh, and lined up by the potential at its inner atoms. They are the bulk material's, and lack a thin layer's confinement, though a monolayer's are those of the lone sheet. A crystal's have r²SCAN's shift from spin–orbit coupling, which nothing else has, and a glass's lie in the tails of its bands. Against 10 measured activation energies of H₂'s reaction with dangling bonds and of the H's loss, with zero-point terms, HSE06 was 0.35 eV off on average (16% of their size). That missed our marks, but beat predicting no change between like cases. The others' mean misses were: HISS 0.36 eV (17%), r²SCAN 0.39 eV (18%). At the Si and Ge of a channel, its barriers counted from H₂ in the gas were on average 0.33 eV too low (21%), and its energies to free an H atom 0.48 eV too high (18%). Some of the measured barriers count from H₂ dissolved in the oxide, which could move that first error by 0.1 eV (6%) either way. Those are all in Si, SiGe, SiC or SiO₂, and no other material's, passivant's or step's energy was checked. r²SCAN's anharmonic X–H stretches were on average 2.6% from 12 measured ones, some of them on free surfaces. That failed our check, as it did no better between like cases than predicting no change. Against 10 measured levels of dangling bonds at Si and SiC under SiO₂, HSE06 was 0.58 eV off on average (28% of the gap). That failed our check, as it did no better between like cases than predicting no change. On Si its +1/0 levels were on average 0.31 eV too low (28%), and its 0/−1 levels 0.13 eV too high (12%). On SiC those of a C adatom over a second-layer C, which may not be the measured centre, were 2.01 eV too high (62%). Against 46 measured levels of main-group defects in bulk crystals, placed in the middle of such stacks' channels, HSE06 gave a value for 43, and was 0.13 eV off on average (7% of the gap). That missed our marks, but beat predicting no change between like cases. Against 24 measured levels of transition metals placed likewise, HSE06 was 0.18 eV off on average (13% of the gap). That passed our check. Against 9 measured levels in insulators, which are less surely assigned, HSE06 gave a value for 7, and was 0.54 eV off on average (8% of the insulator's calculated gap), mostly too low. That missed our marks, but beat predicting no change between like cases. Against 36 measured valence offsets at insulators, HSE06 was 0.73 eV off on average (36% of their size), mostly too low. That missed our marks, but beat predicting no change between like cases. HSE06's isotropic hyperfine couplings were a median of 22% from 9 measured ones. That missed our marks, but beat predicting no change between like cases. For SiO₂ on Si(001) (model 3), the HSE06 barrier for holes from Si into amorphous SiO₂, as a mean over its interfaces, is 0.69 eV (15%) under the median of 4 laboratories' measurements. For SiO₂ on Si(001) (model 3), the HSE06 barrier for electrons from the valence edge of Si into amorphous SiO₂, as a mean over its interfaces, is 0.55 eV (13%) under the median of 2 laboratories' measurements. On SiO₂ on Si(001) (model 3): The disorder of so small a cell leaves a built-in field of about 0.5 V/nm in the film, in HSE06, which shifts its levels with depth."], "members": [{"member": "F", "note": "The stack was built round an H atom at this site, so a larger passivant may have less room than one that was there as the insulator grew.", "HSE06": -4.57, "HISS": -4.8, "r²SCAN": -4.65}, {"member": "H", "HSE06": -1.05, "HISS": -1.12, "r²SCAN": -0.99}], "agreement": {"margin": 0.05, "all methods": {"on_each_member's_sign": {"agree": 2, "disagree": 0}, "on_each_pair's_order": {"agree": 1, "disagree": 0}}, "HISS against HSE06": {"on_each_member's_sign": {"agree": 2, "disagree": 0}, "on_each_pair's_order": {"agree": 1, "disagree": 0}, "mean_difference": -0.15, "mean_absolute_difference_as_percent_of_the_mean_size": 5.3, "mean_absolute_difference_in_changes_between_members_as_percent_of_their_mean_size": 4.5}, "r²SCAN against HSE06": {"on_each_member's_sign": {"agree": 2, "disagree": 0}, "on_each_pair's_order": {"agree": 1, "disagree": 0}, "mean_difference": -0.01, "mean_absolute_difference_as_percent_of_the_mean_size": 2.5, "mean_absolute_difference_in_changes_between_members_as_percent_of_their_mean_size": 4.0}}}]}